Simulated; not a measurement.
{"series": "dissociative adsorption, as the crystal changes (reaction: Zn(C₂H₅)₂(g) → ZnC₂H₅* + C₂H₅*; face: (001)-β2(2×4); cover of the other sites: none; at the two atoms of one dimer (bare As and bare As))", "what_changes": "the crystal", "about": "These values are gathered from the members' own records, and the series may have further members that aren't given here. A pair of members is compared in the methods that have both. The methods disagree on it if two put it in opposite orders, each by more than any stated margin, and it's otherwise too close to tell if one is within that margin. Signs are counted likewise. A percentage is null where the mean size is within the margin. Agreement between methods doesn't show that they're right.", "quantities": [{"quantity": "the adsorption energy, in eV", "methods_and_checks": ["Plane-wave PAW DFT on slabs in the DFT code, with no zero-point terms. A learned potential proposed the structures, r²SCAN+rVV10 converged them, and any other method is a single point on those. This sort of step missed our check against measurements. Against 3 measured activation energies of hydrides' and HCl's sticking on Si(001) and Ge(001), with zero-point terms added and the lowest of our mechanisms for each, r²SCAN+rVV10 was off by 0.33 eV on average (98% of their mean size), and too low in each. On the same structures the error was 0.26 eV (77%) in HSE06-D3(BJ), 0.21 eV (62%) in rev-vdW-DF2, 0.19 eV (57%) in RPBE. An apparent activation energy of sticking is only a rough measure of the saddle's energy from the gas. RPBE has no dispersion term, so can put a state that dispersion binds, as it does a large adsorbed molecule, far too high. The methods' agreement is therefore also counted without it."], "members": [{"member": "GaAs", "r²SCAN+rVV10": -0.72, "HSE06-D3(BJ)": -0.83, "rev-vdW-DF2": -0.54, "RPBE": 0.48}, {"member": "InAs", "note": "Its own record lists a doubt.", "r²SCAN+rVV10": -1.0, "HSE06-D3(BJ)": -1.14, "rev-vdW-DF2": -0.64, "RPBE": 0.51}], "agreement": {"margin": 0.03, "all methods but RPBE": {"on_each_member's_sign": {"agree": 2, "disagree": 0}, "on_each_pair's_order": {"agree": 1, "disagree": 0}}, "all methods": {"on_each_member's_sign": {"agree": 0, "disagree": 2}, "on_each_pair's_order": {"agree": 0, "disagree": 0, "too_close_to_tell": 1}}, "HSE06-D3(BJ) against r²SCAN+rVV10": {"on_each_member's_sign": {"agree": 2, "disagree": 0}, "on_each_pair's_order": {"agree": 1, "disagree": 0}, "mean_difference": -0.125, "mean_absolute_difference_as_percent_of_the_mean_size": 14.5, "mean_absolute_difference_in_changes_between_members_as_percent_of_their_mean_size": 10.7}, "rev-vdW-DF2 against r²SCAN+rVV10": {"on_each_member's_sign": {"agree": 2, "disagree": 0}, "on_each_pair's_order": {"agree": 1, "disagree": 0}, "mean_difference": 0.27, "mean_absolute_difference_as_percent_of_the_mean_size": 31.4, "mean_absolute_difference_in_changes_between_members_as_percent_of_their_mean_size": 64.3}, "RPBE against r²SCAN+rVV10": {"on_each_member's_sign": {"agree": 0, "disagree": 2}, "on_each_pair's_order": {"agree": 0, "disagree": 0, "too_close_to_tell": 1}, "mean_difference": 1.35, "mean_absolute_difference_as_percent_of_the_mean_size": 157.6, "mean_absolute_difference_in_changes_between_members_as_percent_of_their_mean_size": 110.7}}}, {"quantity": "the reaction energy, in eV", "methods_and_checks": ["Plane-wave PAW DFT on slabs in the DFT code, with no zero-point terms. A learned potential proposed the structures, r²SCAN+rVV10 converged them, and any other method is a single point on those. This sort of step missed our check against measurements. Against 3 measured activation energies of hydrides' and HCl's sticking on Si(001) and Ge(001), with zero-point terms added and the lowest of our mechanisms for each, r²SCAN+rVV10 was off by 0.33 eV on average (98% of their mean size), and too low in each. On the same structures the error was 0.26 eV (77%) in HSE06-D3(BJ), 0.21 eV (62%) in rev-vdW-DF2, 0.19 eV (57%) in RPBE. An apparent activation energy of sticking is only a rough measure of the saddle's energy from the gas. RPBE has no dispersion term, so can put a state that dispersion binds, as it does a large adsorbed molecule, far too high. The methods' agreement is therefore also counted without it."], "members": [{"member": "GaAs", "r²SCAN+rVV10": -1.45, "HSE06-D3(BJ)": -1.63, "rev-vdW-DF2": -1.08, "RPBE": -0.09}, {"member": "InAs", "note": "Its own record lists a doubt.", "r²SCAN+rVV10": -1.53, "HSE06-D3(BJ)": -1.71, "rev-vdW-DF2": -1.16, "RPBE": -0.23}], "agreement": {"margin": 0.03, "all methods but RPBE": {"on_each_member's_sign": {"agree": 2, "disagree": 0}, "on_each_pair's_order": {"agree": 1, "disagree": 0}}, "all methods": {"on_each_member's_sign": {"agree": 2, "disagree": 0}, "on_each_pair's_order": {"agree": 1, "disagree": 0}}, "HSE06-D3(BJ) against r²SCAN+rVV10": {"on_each_member's_sign": {"agree": 2, "disagree": 0}, "on_each_pair's_order": {"agree": 1, "disagree": 0}, "mean_difference": -0.18, "mean_absolute_difference_as_percent_of_the_mean_size": 12.1, "mean_absolute_difference_in_changes_between_members_as_percent_of_their_mean_size": 0.0}, "rev-vdW-DF2 against r²SCAN+rVV10": {"on_each_member's_sign": {"agree": 2, "disagree": 0}, "on_each_pair's_order": {"agree": 1, "disagree": 0}, "mean_difference": 0.37, "mean_absolute_difference_as_percent_of_the_mean_size": 24.8, "mean_absolute_difference_in_changes_between_members_as_percent_of_their_mean_size": 0.0}, "RPBE against r²SCAN+rVV10": {"on_each_member's_sign": {"agree": 2, "disagree": 0}, "on_each_pair's_order": {"agree": 1, "disagree": 0}, "mean_difference": 1.33, "mean_absolute_difference_as_percent_of_the_mean_size": 89.3, "mean_absolute_difference_in_changes_between_members_as_percent_of_their_mean_size": 75.0}}}]}